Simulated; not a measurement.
{"material": "amorphous B₆₁N₃₉ at 2.630 g/cm³", "family": "covalent amorphous films", "design": {"base": "B", "second": "N", "second_percent": 39, "third": null, "third_percent": 0, "fourth": null, "fourth_percent": 0, "packing": 79}, "nominal_atomic_percent": {"B": 61.0, "N": 39.0}, "method": "One cell of this glass, which learned potentials quenched from the melt and DFT then relaxed. One cell's values scatter about the glass's. Springs hindered gas molecules from forming while it was hot, and where there is Si they also hinder any O from bonding to C or H. The density is an input. So fast a quench leaves far more dangling bonds than a real film has, and the composition may really crystallise or unmix. VASP then calculated the cells in r²SCAN+rVV10 at one k-point, without spin. A cell counts as relaxed if no force is over 0.15 eV/Å. A learned potential proposes how the ions follow a strain or a field, and directions in which it slides are pinned. That can leave one cell's modulus a fifth too high. The moduli are Voigt's averages, an upper bound. Neighbours are counted within 0.4 Å of the sum of their covalent radii but not across four-membered rings, and their means are over the atoms other than hydrogen. The mean bond length averages each kind of bond's median, and leaves out bonds to hydrogen. The formation energy is from the elements' crystals and molecules, whose runs had their own cutoff and k-meshes, with no correction. The electrons' responses are plain r²SCAN's. The spectrum is of independent electrons on a finer mesh, with the empty bands raised by HSE06's shift. The index is at 633 nm, from ε∞ in a finite field, with that spectrum's dispersion. A defect's absorption can pull a cell's index below √ε∞.", "check_against_measurements": {"summary": "Against measurements on deposited films, at their measured densities, this method's mean error, and its root-mean-square error in a change, were: Young's modulus 15% high and 31% (9 cases, and 4 with no value); index 31% high and 76% (10 cases, and 7 with no value); dielectric constant κ 4% low and 23% (13 cases, and 1 with no value). Over amorphous materials of all sorts, they were 1% high and 2% for 50 bond lengths, and 1% high and 13% for 53 coordination numbers. The index did no better than predicting no change. No formation energy or thermal conductivity was compared.", "properties": {"Young's modulus": {"bar": "missed, with an error in a change of 31%, against a bar of 22% and 143% for predicting no change", "least_change_taken_as_resolved": "37%"}, "dielectric constant κ": {"bar": "missed, with an error in a change of 23%, against a bar of 15% and 40% for predicting no change", "least_change_taken_as_resolved": "27%"}, "mean bond length": {"bar": "missed, with an error in a change of 2.7% among films, against a bar of 2% and 22% for predicting no change", "least_change_taken_as_resolved": "4%"}, "mean coordination number": {"bar": "missed, with an error in a change of 13% (15% among films), against a bar of 10% and 69% for predicting no change", "least_change_taken_as_resolved": "17%"}}, "failed": {"refractive index": "an error in a change of 76%, against a bar of 3.5% and 18% for predicting no change"}}, "atoms_in_the_cell": {"B": 61, "N": 39}, "density_g_per_cm3": 2.63, "youngs_modulus_gpa": 353.205, "mean_coordination": 3.7, "mean_bond_length_angstrom": 1.563, "formation_energy_ev_per_atom": -0.653, "pressure_gpa": 5.022, "bulk_modulus_gpa": 221.729, "shear_modulus_gpa": 143.055, "failures": [], "structure_from_the_learned_potential": {"cubic_cell_side_angstrom": 9.131, "positions_angstrom": {"B": [[4.86, 0.404, 0.522], [4.764, 7.568, 3.234], [6.322, 7.258, 5.253], [7.027, 0.687, 8.696], [3.797, 4.46, 0.323], [2.633, 4.935, 5.03], [8.509, 3.491, 4.69], [0.502, 1.189, 5.332], [2.286, 6.023, 6.461], [3.087, 1.2, 5.884], [1.934, 3.337, 5.366], [3.976, 5.396, 6.129], [4.057, 4.267, 2.119], [0.831, 1.817, 3.312], [2.503, 5.783, 0.186], [5.892, 4.571, 4.203], [2.922, 9.126, 8.222], [2.659, 2.372, 2.324], [1.138, 4.704, 6.043], [7.483, 3.246, 7.04], [5.204, 0.266, 4.869], [3.476, 5.933, 7.752], [5.505, 3.433, 8.381], [6.82, 5.227, 2.802], [7.387, 2.28, 3.053], [2.454, 4.473, 1.326], [8.716, 8.242, 4.527], [0.224, 0.517, 8.289], [3.163, 0.388, 3.436], [8.674, 4.922, 2.361], [7.52, 3.885, 3.291], [1.637, 8.495, 6.488], [7.781, 4.237, 0.097], [5.929, 6.527, 2.12], [5.331, 5.824, 5.213], [2.95, 8.088, 1.437], [1.302, 2.476, 0.344], [7.56, 6.797, 2.915], [6.018, 0.92, 1.717], [8.394, 6.091, 5.396], [4.348, 6.242, 0.067], [3.932, 3.754, 5.488], [7.412, 7.04, 7.428], [8.557, 1.238, 1.347], [3.058, 5.663, 2.468], [0.564, 5.604, 7.438], [0.686, 5.272, 3.56], [2.997, 3.03, 7.684], [8.362, 7.3, 0.511], [7.372, 0.118, 6.357], [5.1, 0.558, 7.158], [0.543, 7.895, 2.345], [5.433, 5.001, 1.059], [4.849, 5.57, 3.074], [0.604, 3.857, 7.638], [0.86, 7.687, 0.067], [5.934, 6.796, 0.449], [6.156, 2.54, 5.806], [4.834, 2.264, 3.628], [0.698, 5.673, 0.024], [1.781, 7.192, 4.384]], "N": [[6.335, 4.097, 0.298], [7.261, 0.879, 0.942], [3.683, 0.434, 7.051], [1.409, 8.656, 7.974], [0.105, 4.976, 4.931], [3.072, 2.711, 6.206], [8.47, 0.245, 5.283], [7.77, 7.068, 4.444], [2.133, 5.802, 3.775], [3.921, 2.903, 2.646], [1.464, 8.055, 1.328], [3.592, 8.331, 2.796], [0.737, 2.558, 4.631], [2.079, 1.196, 2.897], [3.518, 9.032, 0.367], [5.206, 3.258, 4.741], [6.09, 3.092, 7.196], [8.688, 1.643, 2.696], [8.345, 7.527, 1.946], [8.491, 6.27, 6.813], [8.351, 3.642, 8.055], [4.078, 3.326, 8.568], [8.038, 0.55, 7.693], [1.647, 3.025, 8.162], [6.093, 1.617, 2.981], [1.983, 7.327, 5.795], [1.683, 0.656, 5.804], [3.277, 6.611, 1.193], [1.811, 3.173, 1.479], [7.17, 7.036, 8.876], [0.811, 8.002, 3.745], [5.982, 0.941, 5.958], [8.779, 4.971, 0.897], [5.453, 8.109, 4.383], [0.459, 1.331, 0.353], [5.64, 0.545, 8.439], [7.652, 2.907, 5.684], [3.985, 1.01, 4.495], [6.687, 7.881, 6.538]]}}, "structure_relaxed_by_dft": {"cubic_cell_side_angstrom": 9.131, "positions_angstrom": {"B": [[4.871, 0.424, 0.535], [4.816, 7.697, 3.187], [6.3, 7.27, 5.297], [7.044, 0.661, 8.735], [3.766, 4.471, 0.273], [2.685, 4.946, 5.053], [8.537, 3.535, 4.632], [0.486, 1.2, 5.371], [2.425, 6.039, 6.44], [3.076, 1.186, 5.888], [1.916, 3.342, 5.398], [4.03, 5.37, 6.113], [4.003, 4.208, 2.056], [0.801, 1.815, 3.336], [2.404, 5.899, 0.212], [5.729, 4.554, 4.267], [2.944, 0.002, 8.234], [2.6, 2.369, 2.316], [1.152, 4.742, 6.069], [7.488, 3.303, 6.987], [5.193, 0.285, 4.883], [3.581, 5.89, 7.699], [5.505, 3.457, 8.353], [6.635, 5.184, 2.972], [7.365, 2.318, 3.005], [2.459, 4.48, 1.302], [8.704, 8.272, 4.541], [0.241, 0.525, 8.302], [3.13, 0.412, 3.468], [8.852, 4.861, 2.296], [7.669, 3.928, 3.153], [1.631, 8.484, 6.508], [7.756, 4.272, 0.038], [5.883, 6.554, 2.174], [5.471, 5.802, 5.356], [2.953, 8.138, 1.458], [1.268, 2.482, 0.351], [7.482, 6.823, 2.982], [6.029, 0.894, 1.74], [8.384, 6.12, 5.353], [4.363, 6.208, 0.073], [3.911, 3.719, 5.503], [7.391, 7.083, 7.438], [8.576, 1.177, 1.383], [3.046, 5.676, 2.433], [0.441, 5.623, 7.387], [0.79, 5.331, 3.564], [2.987, 2.996, 7.681], [8.342, 6.722, 0.629], [7.361, 0.148, 6.374], [5.114, 0.568, 7.171], [0.535, 7.84, 2.373], [5.42, 5.03, 1.061], [4.928, 5.353, 2.858], [0.632, 3.779, 7.529], [1.081, 7.514, 0.069], [5.937, 6.786, 0.436], [6.145, 2.557, 5.786], [4.816, 2.256, 3.592], [0.671, 5.861, 9.027], [1.813, 7.216, 4.402]], "N": [[6.331, 4.134, 0.272], [7.286, 0.777, 0.991], [3.69, 0.446, 7.066], [1.422, 8.608, 8.005], [0.146, 5.041, 4.904], [3.044, 2.7, 6.211], [8.458, 0.269, 5.301], [7.733, 7.108, 4.447], [2.208, 5.839, 3.764], [3.891, 2.856, 2.587], [1.437, 8.063, 1.354], [3.591, 8.377, 2.803], [0.739, 2.578, 4.657], [2.045, 1.21, 2.923], [3.522, 9.057, 0.383], [5.148, 3.232, 4.727], [6.111, 3.124, 7.177], [8.673, 1.635, 2.72], [8.374, 7.311, 2.008], [8.448, 6.308, 6.765], [8.377, 3.695, 8.011], [4.072, 3.36, 8.529], [8.061, 0.546, 7.722], [1.634, 3.017, 8.16], [6.082, 1.613, 2.992], [2.024, 7.333, 5.814], [1.659, 0.652, 5.846], [3.296, 6.642, 1.195], [1.732, 3.219, 1.496], [7.174, 6.966, 8.873], [0.798, 7.979, 3.78], [5.977, 0.977, 5.96], [8.714, 5.156, 0.829], [5.433, 8.115, 4.402], [0.468, 1.317, 0.373], [5.647, 0.573, 8.463], [7.628, 2.997, 5.618], [3.958, 1.003, 4.521], [6.674, 7.938, 6.566]]}}, "run_times": ["melt and quenches on learned NEPs in LAMMPS, and an anneal on PET-MAD-S 1.6, 6 runs (100 atoms): 5,319 to 6,138 s each on 4 vCPUs (AMD EPYC).", "r²SCAN+rVV10 relaxation in VASP, 4 runs (100 atoms): 309 to 681 s each on 16 vCPUs (AMD EPYC, Intel Xeon).", "r²SCAN response to a field in VASP, 2 runs (100 atoms): 417 to 705 s each on 16 vCPUs (AMD EPYC, Intel Xeon).", "r²SCAN+rVV10 force constants in VASP, 2 runs (100 atoms): 651 to 696 s each on 16 vCPUs (AMD EPYC).", "r²SCAN+rVV10 elastic constants in VASP, 4 runs (100 atoms): 405 to 1,089 s each on 16 vCPUs (AMD EPYC, Intel Xeon).", "HSE06 levels in VASP, 2 runs (100 atoms): 51 to 75 s each on 16 vCPUs (AMD EPYC, Intel Xeon).", "r²SCAN optical spectrum in VASP, 2 runs (100 atoms): 269 to 320 s each on 16 vCPUs (AMD EPYC)."]}